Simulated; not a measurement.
{"material": "GaN with Lu on 8.33% of the cation sites, stress-free", "series": ["GaN with 4 X on cation sites, in a cell of 48 formula units, stress-free: the element X changes", "Wurtzites with 4 Lu on cation sites, in a cell of 48 formula units, stress-free: the host changes", "GaN with n Lu on cation sites, in a cell of 48 formula units, stress-free: the number n changes"], "method": "Plane-wave PAW DFT in our DFT code, with static nuclei, in a neutral periodic cell of 48 formula units, Ga44Lu4N48. Structures were searched with the learned potential PET-MAD, which also proposed the steps, and relaxed on r²SCAN+rVV10's forces at the k-point (¼, ¼, ¼). Values in r²SCAN, PBEsol and LDA are each relaxed again in that functional, on its own lattice, and HSE06's are single points on the r²SCAN+rVV10 structures. Energies, gaps and charges are taken on four k-points that include Γ, after a search for lower electronic states, which also tries spin in the main method, and in the others if the gap is narrow. A gap is between the last filled and the first empty level there, a defect's included. The smooth cutoff is centred at 570 eV, or 510 eV in HSE06. The cell's size and c/a are free, and it keeps its hexagonal or cubic shape. The cations are in one fixed quasi-random arrangement. Coordinations are Hoppe's effective ones, with their weighted bond lengths. The layered structure is the wurtzite's own cell, relaxed with each column's mean buckling held at zero, so it needn't be a minimum. Rock salt and zinc blende have a quasi-random arrangement of their own. Two cells' levels are lined up by the mean electrostatic potential at their N atoms. There is no vibrational, surface or interface energy.", "known_errors": ["The checks against measurements give mean differences, for r²SCAN+rVV10 unless another method is named. Our marks were set beforehand. A value's is in brackets, and changes between compositions or stresses have to be within 50% of their size, with 80% going the right way.", "The lattice constant a, against AlScN and GaScN films: 0.8% off on 13 values (mark 1%); the changes are 31% off; 9 of 9 go the right way. This met our marks.", "The ratio c/a, against AlScN, AlBN, GaScN and ZnMgO films: 0.9% off on 20 values (mark 1.5%); the changes are 33% off; 12 of 12 go the right way. This met our marks.", "The HSE06 gap, against AlScN, AlBN, AlYN and ZnMgO films: 12% off on 13 values (mark 10%); the changes are 39% off; 7 of 8 go the right way. This missed our marks.", "The dopant's share past which rock salt is lower than wurtzite, against where it first appears in films: 33% off on 4 values (mark 25%). This missed our marks. It's 49% against 35 to 40% in AlScN, 37% against 58% in ZnMgO, and 19% against 30% in AlCrN.", "Other dopants weren't checked, nor the effects of vacancies or strain.", "VASP's r²SCAN+rVV10 differs by 1% on 7 energies (of 339 meV per formula unit on average).", "In undoped crystals, on 33 energies (of 350 meV per formula unit on average), the differences from the RPA are 3% for r²SCAN+rVV10, 5% for r²SCAN, 9% for PBEsol, 6% for LDA and 4% for HSE06.", "A doped cell's stress-free phases are searched twice, the second time harder. So a lower form may remain.", "Another quasi-random arrangement of the dopants changed 36 energies between phases by 5% on average, and 27 meV per formula unit at most."], "energy_over_the_wurtzite_phase_meV_per_formula_unit": {"layered hexagonal (held flat)": {"r²SCAN+rVV10": 415.9, "r²SCAN": 422.8, "PBEsol": 393.8, "LDA": 408.4, "HSE06": 418.6, "methods_agree_on_the_sign": "yes"}, "rock salt": {"r²SCAN+rVV10": 747.1, "r²SCAN": 803.2, "PBEsol": 714.3, "LDA": 728.3, "HSE06": 813.2, "methods_agree_on_the_sign": "yes"}, "zinc blende": {"r²SCAN+rVV10": 23.4, "r²SCAN": 23.7, "PBEsol": 20.2, "LDA": 19.3, "HSE06": 29.5, "methods_agree_on_the_sign": "yes"}}, "lowest_of_these": {"r²SCAN+rVV10": "wurtzite", "r²SCAN": "wurtzite", "PBEsol": "wurtzite", "LDA": "wurtzite", "HSE06": "wurtzite"}, "changes": {"from": "GaN, stress-free", "the layered hexagonal (held flat) phase's energy over the wurtzite phase's, in meV per formula unit": {"r²SCAN+rVV10": -74.3, "r²SCAN": -72.6, "PBEsol": -74.3, "LDA": -78.6, "HSE06": -71.1, "methods_agree_on_the_sign": "yes"}, "the rock salt phase's energy over the wurtzite phase's, in meV per formula unit": {"r²SCAN+rVV10": -144.2, "r²SCAN": -143.9, "PBEsol": -146.2, "LDA": -152.3, "HSE06": -141.9, "methods_agree_on_the_sign": "yes"}, "the zinc blende phase's energy over the wurtzite phase's, in meV per formula unit": {"r²SCAN+rVV10": 9.7, "r²SCAN": 9.7, "PBEsol": 8.6, "LDA": 8.5, "HSE06": 10.6, "methods_agree_on_the_sign": "yes"}, "the wurtzite phase's gap, in eV": {"r²SCAN+rVV10": 0.04, "r²SCAN": 0.04, "PBEsol": 0.06, "LDA": 0.06, "HSE06": 0.01, "methods_agree_on_the_sign": "too close to tell"}, "the wurtzite phase's last filled and first empty levels, in eV": {"HSE06": [-0.23, -0.22]}}, "phases": {"wurtzite": {"search": "PET-MAD relaxed 51 starts, of which 51 kept this phase, and r²SCAN+rVV10 refined 2.", "r²SCAN+rVV10": {"a_A": 3.221, "c_A": 5.204, "c_over_a": 1.616, "mean_u": 0.3788, "least_and_most_buckling_of_a_column_A": [0.52, 0.67], "volume_per_cation_site_A3": 23.38, "by_element": {"Ga": {"coordination": 4.0, "bond_A": 1.951, "bader_charge_e": 1.66}, "Lu": {"coordination": 4.0, "bond_A": 2.145, "bader_charge_e": 1.96}, "N": {"coordination": 3.9, "bond_A": 1.959, "bader_charge_e": -1.68}}}, "r²SCAN": {"a_A": 3.228, "c_A": 5.216}, "PBEsol": {"a_A": 3.226, "c_A": 5.214}, "LDA": {"a_A": 3.195, "c_A": 5.168}, "gap_eV": {"r²SCAN+rVV10": 2.41, "r²SCAN": 2.4, "PBEsol": 1.95, "LDA": 2.19, "HSE06": 3.27}}, "layered hexagonal (held flat)": {"r²SCAN+rVV10": {"a_A": 3.355, "c_A": 4.685, "c_over_a": 1.396, "mean_u": 0.5, "least_and_most_buckling_of_a_column_A": [0.0, 0.0], "volume_per_cation_site_A3": 22.84, "by_element": {"Ga": {"coordination": 3.6, "bond_A": 1.953, "bader_charge_e": 1.69}, "Lu": {"coordination": 4.6, "bond_A": 2.182, "bader_charge_e": 1.97}, "N": {"coordination": 3.6, "bond_A": 1.964, "bader_charge_e": -1.72}}}, "r²SCAN": {"a_A": 3.355, "c_A": 4.729}, "PBEsol": {"a_A": 3.361, "c_A": 4.694}, "LDA": {"a_A": 3.332, "c_A": 4.644}, "gap_eV": {"r²SCAN+rVV10": 1.78, "r²SCAN": 1.75, "PBEsol": 1.31, "LDA": 1.57, "HSE06": 2.61}, "last_filled_and_first_empty_levels'_shifts_from_the_wurtzite_phase_eV": {"HSE06": [0.64, -0.02]}}, "rock salt": {"search": "PET-MAD relaxed 51 starts, of which 51 kept this phase, and r²SCAN+rVV10 refined 2.", "r²SCAN+rVV10": {"a_A": 4.265, "volume_per_cation_site_A3": 19.39, "by_element": {"Ga": {"coordination": 5.9, "bond_A": 2.115, "bader_charge_e": 1.74}, "Lu": {"coordination": 6.0, "bond_A": 2.253, "bader_charge_e": 2.0}, "N": {"coordination": 5.9, "bond_A": 2.124, "bader_charge_e": -1.76}}}, "r²SCAN": {"a_A": 4.274}, "PBEsol": {"a_A": 4.273}, "LDA": {"a_A": 4.235}, "gap_eV": {"r²SCAN+rVV10": 1.1, "r²SCAN": 1.07, "PBEsol": 0.53, "LDA": 0.57, "HSE06": 1.86}, "last_filled_and_first_empty_levels'_shifts_from_the_wurtzite_phase_eV": {"HSE06": [0.39, -1.02]}}, "zinc blende": {"search": "PET-MAD relaxed 51 starts, of which 51 kept this phase, and r²SCAN+rVV10 refined 2.", "r²SCAN+rVV10": {"a_A": 4.54, "volume_per_cation_site_A3": 23.39, "by_element": {"Ga": {"coordination": 4.0, "bond_A": 1.951, "bader_charge_e": 1.64}, "Lu": {"coordination": 4.0, "bond_A": 2.141, "bader_charge_e": 1.94}, "N": {"coordination": 3.9, "bond_A": 1.96, "bader_charge_e": -1.67}}}, "r²SCAN": {"a_A": 4.55}, "PBEsol": {"a_A": 4.547}, "LDA": {"a_A": 4.505}, "gap_eV": {"r²SCAN+rVV10": 2.27, "r²SCAN": 2.27, "PBEsol": 1.82, "LDA": 2.05, "HSE06": 3.12}, "last_filled_and_first_empty_levels'_shifts_from_the_wurtzite_phase_eV": {"HSE06": [-0.01, -0.16]}}}, "r²SCAN+rVV10_structure_of_the_wurtzite_phase": {"cell_A": [[9.663, 0.0, 0.0], [0.0, 11.158, 0.0], [0.0, 0.0, 10.408]], "fractional_positions": {"Ga": "0.9993 0.0017 0.0002; 0.1654 0.2502 0.9990; 0.0012 0.1668 0.2507; 0.1596 0.4151 0.2474; 0.9951 0.9997 0.5006; 0.1611 0.2513 0.5005; 0.9998 0.1671 0.7498; 0.1637 0.4180 0.7530; 0.9986 0.5005 0.9999; 0.1648 0.7496 0.0000; 0.0022 0.6671 0.2505; 0.1609 0.9156 0.2467; 0.9944 0.4985 0.5010; 0.1600 0.7529 0.5005; 0.0004 0.6656 0.7498; 0.1633 0.9163 0.7549; 0.3324 0.0001 0.0023; 0.5004 0.2474 0.0039; 0.3302 0.1709 0.2478; 0.5048 0.4095 0.2497; 0.5055 0.2457 0.4969; 0.3313 0.1621 0.7531; 0.3316 0.5012 0.0080; 0.4966 0.7521 0.9960; 0.3296 0.6756 0.2483; 0.5013 0.9195 0.2465; 0.5047 0.7530 0.5048; 0.3288 0.6699 0.7517; 0.5009 0.9172 0.7539; 0.6682 0.0003 0.9998; 0.8339 0.2490 0.0001; 0.6692 0.1644 0.2500; 0.8358 0.4113 0.2506; 0.6731 0.9981 0.4999; 0.8336 0.2489 0.4999; 0.6687 0.1609 0.7495; 0.8380 0.4157 0.7511; 0.6686 0.4965 0.0012; 0.8380 0.7528 0.9977; 0.8376 0.9202 0.2499; 0.6757 0.4994 0.5028; 0.8350 0.7506 0.5039; 0.6711 0.6696 0.7519; 0.8356 0.9174 0.7508", "Lu": "0.3330 0.9999 0.4943; 0.5002 0.4135 0.7491; 0.3299 0.5032 0.4841; 0.6668 0.6681 0.2459", "N": "0.0004 0.0039 0.1870; 0.1644 0.2510 0.1858; 0.9984 0.1643 0.4394; 0.1457 0.4098 0.4321; 0.0003 0.0014 0.6894; 0.1671 0.2505 0.6904; 0.9998 0.1670 0.9376; 0.1663 0.4174 0.9424; 0.9970 0.5013 0.1873; 0.1637 0.7500 0.1865; 0.9979 0.6639 0.4397; 0.1479 0.9120 0.4323; 0.0002 0.4995 0.6895; 0.1635 0.7526 0.6895; 0.0004 0.6657 0.9371; 0.1651 0.9165 0.9429; 0.3305 0.0022 0.1939; 0.5009 0.2446 0.1903; 0.3311 0.1840 0.4330; 0.5189 0.4097 0.4394; 0.3306 0.9960 0.7016; 0.4999 0.2305 0.6832; 0.3327 0.1669 0.9416; 0.4972 0.4159 0.9552; 0.3333 0.5012 0.2013; 0.4854 0.7593 0.1799; 0.3331 0.6899 0.4345; 0.5187 0.9116 0.4326; 0.3194 0.5077 0.6902; 0.5000 0.7503 0.6940; 0.3311 0.6663 0.9402; 0.5004 0.9191 0.9409; 0.6693 0.9998 0.1871; 0.8354 0.2468 0.1884; 0.6709 0.1626 0.4377; 0.8342 0.4137 0.4383; 0.6689 0.9960 0.6889; 0.8328 0.2493 0.6887; 0.6670 0.1667 0.9385; 0.8345 0.4149 0.9386; 0.6698 0.4847 0.1860; 0.8495 0.7592 0.1834; 0.6685 0.6658 0.4526; 0.8346 0.9147 0.4385; 0.6826 0.5067 0.6891; 0.8368 0.7525 0.6919; 0.6676 0.6668 0.9439; 0.8341 0.9184 0.9379"}}, "run_times": ["one phase's search with PET-MAD, and its r²SCAN+rVV10 relaxations in our DFT code, 3 runs (96 atoms): 137 to 237 s each on 4 vCPUs (AMD EPYC).", "one phase's search with PET-MAD, and its r²SCAN+rVV10 relaxations in our DFT code, 3 runs (96 atoms): 109 to 156 s each on 8 vCPUs (AMD EPYC).", "one route's r²SCAN+rVV10 relaxations and elastic bands in our DFT code, with starts and steps from PET-MAD (96 atoms): 802 s on 4 vCPUs (AMD EPYC).", "r²SCAN+rVV10 single points in our DFT code, with a search for lower electronic states and Bader charges (96 atoms): 352 s on 16 vCPUs (AMD EPYC).", "the phases, bands and saddle relaxed again in r²SCAN, in our DFT code, with steps from PET-MAD (96 atoms): 539 s on 8 vCPUs (AMD EPYC).", "r²SCAN single points in our DFT code, with a search for lower electronic states (96 atoms): 80 s on 16 vCPUs (Intel Xeon).", "the phases, bands and saddle relaxed again in PBEsol, in our DFT code, with steps from PET-MAD (96 atoms): 474 s on 8 vCPUs (AMD EPYC).", "PBEsol single points in our DFT code, with a search for lower electronic states (96 atoms): 129 s on 16 vCPUs (AMD EPYC).", "the phases, bands and saddle relaxed again in LDA, in our DFT code, with steps from PET-MAD (96 atoms): 425 s on 8 vCPUs (AMD EPYC).", "LDA single points in our DFT code, with a search for lower electronic states (96 atoms): 110 s on 16 vCPUs (AMD EPYC).", "HSE06 single points in our DFT code, with a search for lower electronic states (96 atoms): 97 s on one H200."]}